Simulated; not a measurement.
{"formula": "KFe(HPO3)2", "space_group": "P6_3mc", "property": "lattice thermal conductivity", "of": {"temperature_K": 600}, "method": {"name": "the phonons' Boltzmann equation with three-phonon, four-phonon and isotope scattering but none by spins, and wave-like tunnelling between branches, on forces from r²SCAN+U", "program": "The DFT code, phono3py 4.13 and FourPhonon 1.3, with our own scripts for the force constants", "known_error": "In our tests near 300 K, some in PBEsol, crystals that were too anharmonic for this method or had imaginary modes came out at 0.3 to 4 times the measured value."}, "notes": ["The crystal is taken as perfectly ordered, and any mixing of its elements on one kind of site, as in a solid solution, would usually lower the conductivity, and greatly if their masses differ widely.", "An element's sites are numbered in the order in which the structure lists them.", "Wavevectors q are in the reciprocal axes of the conventional cell.", "The remaining notes are on the crystal's structure and ground state.", "In our tests on oxides, the gap in r²SCAN with a U missed measured ones by 0.5 eV on average, and was about as often too wide as too narrow.", "r²SCAN+U can choose the wrong magnetic order, or give one to a crystal that really has none."], "caution": "Some of these results are doubtful; see the notes after them.", "structure": {"cell": {"a": 5.342, "c": 12.21}, "sites": [["K", "2b", "1/3", "2/3", 0], ["Fe", "2b", "1/3", "2/3", 0.296], ["H", "2a", 0, 0, 0.2399], ["H", "2b", "1/3", "2/3", 0.5515], ["P", "2a", 0, 0, 0.3537], ["P", "2b", "1/3", "2/3", 0.6657], ["O", "6c", 0.1572, 0.8428, 0.3937], ["O", "6c", 0.4921, 0.5079, 0.6987]], "relaxed_in": "r²SCAN+U (U = 2.5 eV on Fe)", "starting_structure": "a calculated one from the Materials Cloud three-dimensional crystals database, as copied in the data set Massive Atomic Diversity"}, "values": {"conductivity_W_per_m_K": null}, "ground_state": {"method": "r²SCAN+U", "program": "dft", "energy_above_hull_meV_per_atom": 34, "magnetic_order": "antiferromagnetic"}, "notes_on_the_results": {"notes": ["The conductivity isn't settled, since the calculation gives its phonons a mean width of 21.3% of their frequencies, counting none as over 100%, which is too wide for the method, whose limit is 8%. That width may be the method's error, since the crystal has stiff bonds, with phonons up to 2558 cm⁻¹, and where such bonds swing, as in a molecular ion, this method can overstate four-phonon scattering. Without four-phonon scattering, whose calculated rates are unsure once they are so high, the mean width would be 7.8%. The fitted force constants give no imaginary phonon.", "The solution itself came to 1.26 W/(m K), as a mean over directions. That and the figures below may be far off, and count as no values. In our tests, crystals that were too anharmonic mostly came out at 0.4 to 0.9 times their measured conductivities, but CuI at 4 times. The force constants were fitted to the forces in 30 randomly displaced supercells, with Born charges found by perturbation theory with PBEsol+U, on the crystal as relaxed in that, with a U of 3.5 eV on Fe.", "By direction, the solution came to 1.39 W/(m K) in the plane of a and b, and 1.01 along c.", "The forces are those of the antiferromagnetic state that was calculated, at 0 K. Its spins then have less symmetry than the crystal, so the fit averages the force constants over their domains, and misses the harmonic forces by 0.2%. Heat that the spins carry is left out, and so is their scattering of phonons. That scattering would lower the lattice's part, above all where the spins are disordered. In our test at 300 K, MnF₂, MnO and MnTe, and NiO and Fe₂O₃ with a U, came out at 0.7 to 1.4 times their measured conductivities, but Cr₂O₃ at 3.4 times.", "The heat capacity is 2.67 MJ/(m³ K). In displacements as large as classical thermal motion's, the cubic forces are 21% of the harmonic ones. The strongest bonds set that figure, which says little of a loosely held atom. Over all the modes, most of which carry little heat, the phonons' widths are on average 21.3% of their frequencies, and would be 7.8% without four-phonon scattering. Four-phonon collisions make 44% of the scattering of those that carry the heat.", "Half of the heat is carried by phonons below 66 cm⁻¹, and nine tenths below 304, in a spectrum that reaches 2558 and whose widest gap runs from 1192 to 2541. Half is carried by free paths of over 3.0 nm, in modes that hold 0.48% of the heat capacity. Half is carried by phonons that are faster than 3.0 km/s, and half by those that live longer than 1.0 ps. These medians follow whichever modes still carry the heat, so more scattering can raise them.", "By frequency, in steps of 100 cm⁻¹ from zero, the shares of the heat are 67, 17, 7, 3, 1 and 1%, with 5% above 600. By branch, counted from the lowest at each wavevector, the first 6 carry 17, 5, 2, 1, 3 and 13%, and the other 66 together 59%.", "These are the 8 modes with the largest shares of the heat on this mesh of 243 wavevectors, each with its number of equivalent wavevectors, its frequency, speed and lifetime, and their joint share: branch 7 at q = (1/9, 0, 1/3), ×12, 66 cm⁻¹, 6.4 km/s, 1.9 ps, 19.8%; branch 6 at q = (1/9, 0, 0), ×6, 62 cm⁻¹, 7.2 km/s, 1.4 ps, 9.4%; branch 1 at q = (1/9, 0, 1/3), ×12, 37 cm⁻¹, 3.0 km/s, 2.6 ps, 5.9%; branch 1 at q = (1/9, 0, 0), ×6, 19 cm⁻¹, 2.5 km/s, 6.5 ps, 5.0%; branch 2 at q = (1/9, 0, 0), ×6, 35 cm⁻¹, 3.9 km/s, 1.4 ps, 2.7%; branch 8 at q = (1/9, 0, 1/3), ×12, 78 cm⁻¹, 4.2 km/s, 0.85 ps, 2.7%; branch 3 at q = (0, 0, 1/3), ×2, 37 cm⁻¹, 3.9 km/s, 1.8 ps, 1.6%; branch 6 at q = (1/9, 1/9, 1/3), ×12, 72 cm⁻¹, 3.5 km/s, 0.68 ps, 1.4%. The modes nearest Γ also stand for the longer waves that the mesh misses, so their shares, and those of the lowest frequencies, depend on the mesh. The four-phonon rates are sampled at random, so the lifetime and share of a mode that is scattered mostly that way can be far off.", "It would be 47% higher without four-phonon scattering, the same with one isotope of each element, and the same by relaxation times, which treat every collision as resisting the flow. Tunnelling between modes gives 65% of it, or 0.82 W/(m K), which is left out of the shares of the heat above. Our own correction for the longest sound waves, which phono3py's mesh samples poorly, gives 6% of the conductivity. In grains of 100 nm, whose walls scatter every phonon, it is 1.24 W/(m K), or 98% as much. That includes 0.82 W/(m K) of tunnelling, which was calculated again with the walls' scattering added to the modes' widths. Of the heat in those grains, tunnelling aside, half is carried below 66 cm⁻¹ and nine tenths below 326, and the lowest three branches carry 24%. With tunnelling, the conductivity within such a grain is 1.35 W/(m K) along a, 1.35 along b and 1.00 along c. Tunnelling isn't calculated again for the mean values without four-phonon scattering and with one isotope of each element, but is held at 0.82 W/(m K).", "By the fitted force constants, the lowest optical mode at Γ is 41 cm⁻¹, moving the atoms mostly perpendicular to c, with 100% of its kinetic energy on O (53% on O1 and 47% on O2); and the lowest mode of the waves that double the cell, at A, is 29 cm⁻¹, moving the atoms mostly perpendicular to c, with 40% of its kinetic energy on O (21% on O2 and 19% on O1), 24% on P (13% on P2 and 12% on P1), 23% on Fe and 12% on K. Under 40 cm⁻¹ the fit can be off by tens of cm⁻¹, and can hide a weak instability. A mode can be low because its atoms are heavy, so these shares needn't show which atom is held most loosely.", "At 600 K its phonons are strongly damped. Heat then also shifts their frequencies, which is left out, and can change the value by a third or more. The widths and the four-phonon share may be too high, and the conductivity too low, since the crystal has stiff bonds, with phonons up to 2558 cm⁻¹, and where such bonds swing, as in a molecular ion, this method can overstate four-phonon scattering. Hydrogen's zero-point motion is large, and its effect on the force constants is left out. In our test, r²SCAN gave LiH 1.5 times its measured conductivity, and NaH 3 times a pressed pellet's.", "A separate calculation of its harmonic spectrum, by frozen waves, found no imaginary mode at its own wavevectors."]}, "run_times": {"this_property": ["Drawing of randomly displaced supercells: 3 s on 4 vCPUs (AMD EPYC).", "r²SCAN+U single point, 34 runs (spin-polarised): from 22 s (144 atoms, 2 k-points) to 1.9 min (144 atoms, 2×2×2 k-mesh) on 16 vCPUs, summing to 29 min.", "PBEsol+U single point (48 atoms, 16 k-points, spin-polarised): 40 s on 4 vCPUs (AMD EPYC).", "PBEsol+U single point (48 atoms, 60 k-points, spin-polarised): 39 s on 16 vCPUs (AMD EPYC).", "PBEsol+U relaxation (48 atoms, 16 k-points, spin-polarised, 5 steps): 24 s on 16 vCPUs (AMD EPYC).", "PBEsol+U single point with band energies, 2 runs (48 atoms, 60 k-points, spin-polarised): 36 s (bands at 4 k-points) and 75 s (bands at 42 k-points) on 16 vCPUs (AMD EPYC).", "PBEsol+U DFPT permittivity and Born charges with their ground state (48 atoms, 45 k-points, further k-points of its own for the field's response, spin-polarised): 2.7 min on 16 vCPUs (AMD EPYC).", "phono3py and FourPhonon, phonon Boltzmann transport with three-phonon scattering and randomly sampled four-phonon processes, after a fit of force constants to given forces (24 atoms, 243 three-phonon q-points): 4.5 min on 16 vCPUs (AMD EPYC).", "Together these used 10 vCPU-hours."]}}